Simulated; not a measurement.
{"series": "Responses to fields and strains: Hf0.5Zr0.5O2 with 1 Ca on cation sites and 1 anion vacancy, in a cell of 32 formula units, as a (001) film", "what_changes": "the strain", "about": "These values are gathered from the members' own records, and the series may have further members that aren't given here. A pair of members is compared in the methods that have both. The methods disagree on it if two put it in opposite orders, each by more than any stated margin, and it's otherwise too close to tell if one is within that margin. Signs are counted likewise. A percentage is null where the mean size is within the margin. Agreement between methods doesn't show that they're right.", "quantities": [{"quantity": "the polar phase's static permittivity normal to the film", "methods_and_checks": ["DFT, for one domain at 0 K, from structures that the learned potential PET-MAD proposed. Each functional has its own relaxations. Against measurements, the static permittivity of stress-free cells in r²SCAN+rVV10 had errors of −31 to +145% (8 values) in HfO2 and its alloys and −11 to +27% (6 values) in ZrO2 and its alloys."], "members": [{"member": "-3%", "r²SCAN+rVV10": 24.5, "r²SCAN": 24.7, "PBEsol": 25.3, "LDA": 25.4}, {"member": "-2%", "r²SCAN+rVV10": 24.3, "r²SCAN": 24.6, "PBEsol": 25.1, "LDA": 24.5}, {"member": "-1%", "r²SCAN+rVV10": 24.4, "r²SCAN": 24.9, "PBEsol": 25.2, "LDA": 24.2}, {"member": "0%", "r²SCAN+rVV10": 24.7, "r²SCAN": 25.4, "PBEsol": 25.6, "LDA": 24.2}, {"member": "1%", "r²SCAN+rVV10": 25.5, "r²SCAN": 26.4, "PBEsol": 26.3, "LDA": 24.6}, {"member": "2%", "r²SCAN+rVV10": 26.6, "r²SCAN": 28.0, "PBEsol": 27.6, "LDA": 25.4}, {"member": "3%", "r²SCAN+rVV10": 28.7, "PBEsol": 29.9, "LDA": 26.7}], "agreement": {"margin": 0.3, "all methods": {"on_each_member's_sign": {"agree": 7, "disagree": 0}, "on_each_pair's_order": {"agree": 12, "disagree": 2, "too_close_to_tell": 7}}, "PBEsol against r²SCAN+rVV10": {"on_each_member's_sign": {"agree": 7, "disagree": 0}, "on_each_pair's_order": {"agree": 16, "disagree": 0, "too_close_to_tell": 5}, "mean_difference": 0.9, "mean_absolute_difference_as_percent_of_the_mean_size": 3.5, "mean_absolute_difference_in_changes_between_members_as_percent_of_their_mean_size": 9.1}, "LDA against r²SCAN+rVV10": {"on_each_member's_sign": {"agree": 7, "disagree": 0}, "on_each_pair's_order": {"agree": 12, "disagree": 1, "too_close_to_tell": 8}, "mean_difference": -0.529, "mean_absolute_difference_as_percent_of_the_mean_size": 3.3, "mean_absolute_difference_in_changes_between_members_as_percent_of_their_mean_size": 65.6}, "r²SCAN against r²SCAN+rVV10": {"on_each_member's_sign": {"agree": 6, "disagree": 0}, "on_each_pair's_order": {"agree": 10, "disagree": 0, "too_close_to_tell": 5}, "mean_difference": 0.667, "mean_absolute_difference_as_percent_of_the_mean_size": 2.7, "mean_absolute_difference_in_changes_between_members_as_percent_of_their_mean_size": 53.3}}}, {"quantity": "the polar phase's e33, in C/m²", "methods_and_checks": ["DFT, for one domain at 0 K, from structures that the learned potential PET-MAD proposed. Each functional has its own relaxations. Signs are for an axis along the polarisation, as counted from the fluorite structure. This quantity wasn't checked against measurements in HfO2 or ZrO2."], "members": [{"member": "-3%", "r²SCAN+rVV10": -0.49, "r²SCAN": -0.24, "PBEsol": -0.38, "LDA": -0.66}, {"member": "-2%", "r²SCAN+rVV10": -0.81, "r²SCAN": -0.58, "PBEsol": -0.71, "LDA": -0.96}, {"member": "-1%", "r²SCAN+rVV10": -1.1, "r²SCAN": -0.9, "PBEsol": -1.0, "LDA": -1.23}, {"member": "0%", "r²SCAN+rVV10": -1.38, "r²SCAN": -1.21, "PBEsol": -1.28, "LDA": -1.48}, {"member": "1%", "r²SCAN+rVV10": -1.67, "r²SCAN": -1.55, "PBEsol": -1.58, "LDA": -1.73}, {"member": "2%", "r²SCAN+rVV10": -1.99, "r²SCAN": -1.96, "PBEsol": -1.91, "LDA": -2.0}, {"member": "3%", "r²SCAN+rVV10": -2.45, "PBEsol": -2.39, "LDA": -2.32}], "agreement": {"margin": 0.015, "all methods": {"on_each_member's_sign": {"agree": 7, "disagree": 0}, "on_each_pair's_order": {"agree": 21, "disagree": 0}}, "PBEsol against r²SCAN+rVV10": {"on_each_member's_sign": {"agree": 7, "disagree": 0}, "on_each_pair's_order": {"agree": 21, "disagree": 0}, "mean_difference": 0.0914, "mean_absolute_difference_as_percent_of_the_mean_size": 6.5, "mean_absolute_difference_in_changes_between_members_as_percent_of_their_mean_size": 2.3}, "LDA against r²SCAN+rVV10": {"on_each_member's_sign": {"agree": 7, "disagree": 0}, "on_each_pair's_order": {"agree": 21, "disagree": 0}, "mean_difference": -0.07, "mean_absolute_difference_as_percent_of_the_mean_size": 7.6, "mean_absolute_difference_in_changes_between_members_as_percent_of_their_mean_size": 14.2}, "r²SCAN against r²SCAN+rVV10": {"on_each_member's_sign": {"agree": 6, "disagree": 0}, "on_each_pair's_order": {"agree": 15, "disagree": 0}, "mean_difference": 0.167, "mean_absolute_difference_as_percent_of_the_mean_size": 13.4, "mean_absolute_difference_in_changes_between_members_as_percent_of_their_mean_size": 14.1}}}, {"quantity": "the polar phase's d33 with its plane clamped, in pm/V", "methods_and_checks": ["DFT, for one domain at 0 K, from structures that the learned potential PET-MAD proposed. Each functional has its own relaxations. Signs are for an axis along the polarisation, as counted from the fluorite structure. This quantity wasn't checked against measurements in HfO2 or ZrO2."], "members": [{"member": "-3%", "r²SCAN+rVV10": -1.17, "r²SCAN": -0.57, "PBEsol": -0.93, "LDA": -1.52}, {"member": "-2%", "r²SCAN+rVV10": -1.96, "r²SCAN": -1.4, "PBEsol": -1.77, "LDA": -2.28}, {"member": "-1%", "r²SCAN+rVV10": -2.75, "r²SCAN": -2.24, "PBEsol": -2.6, "LDA": -3.05}, {"member": "0%", "r²SCAN+rVV10": -3.59, "r²SCAN": -3.14, "PBEsol": -3.48, "LDA": -3.86}, {"member": "1%", "r²SCAN+rVV10": -4.55, "r²SCAN": -4.2, "PBEsol": -4.48, "LDA": -4.75}, {"member": "2%", "r²SCAN+rVV10": -5.72, "r²SCAN": -5.65, "PBEsol": -5.71, "LDA": -5.78}, {"member": "3%", "r²SCAN+rVV10": -7.76, "PBEsol": -7.95, "LDA": -7.11}], "agreement": {"margin": 0.05, "all methods": {"on_each_member's_sign": {"agree": 7, "disagree": 0}, "on_each_pair's_order": {"agree": 21, "disagree": 0}}, "PBEsol against r²SCAN+rVV10": {"on_each_member's_sign": {"agree": 7, "disagree": 0}, "on_each_pair's_order": {"agree": 21, "disagree": 0}, "mean_difference": 0.0829, "mean_absolute_difference_as_percent_of_the_mean_size": 3.5, "mean_absolute_difference_in_changes_between_members_as_percent_of_their_mean_size": 5.9}, "LDA against r²SCAN+rVV10": {"on_each_member's_sign": {"agree": 7, "disagree": 0}, "on_each_pair's_order": {"agree": 21, "disagree": 0}, "mean_difference": -0.121, "mean_absolute_difference_as_percent_of_the_mean_size": 7.8, "mean_absolute_difference_in_changes_between_members_as_percent_of_their_mean_size": 12.4}, "r²SCAN against r²SCAN+rVV10": {"on_each_member's_sign": {"agree": 6, "disagree": 0}, "on_each_pair's_order": {"agree": 15, "disagree": 0}, "mean_difference": 0.423, "mean_absolute_difference_as_percent_of_the_mean_size": 12.9, "mean_absolute_difference_in_changes_between_members_as_percent_of_their_mean_size": 10.7}}}, {"quantity": "the tetragonal phase's static permittivity normal to the film, with its fourfold axis along the film's normal", "methods_and_checks": ["DFT, for one domain at 0 K, from structures that the learned potential PET-MAD proposed. Each functional has its own relaxations. Against measurements, the static permittivity of stress-free cells in r²SCAN+rVV10 had errors of −31 to +145% (8 values) in HfO2 and its alloys and −11 to +27% (6 values) in ZrO2 and its alloys."], "members": [{"member": "-3%", "r²SCAN+rVV10": 18.5, "r²SCAN": 18.6, "PBEsol": 19.9, "LDA": 19.9}, {"member": "-2%", "r²SCAN+rVV10": 19.2, "r²SCAN": 19.4, "PBEsol": 20.5, "LDA": 20.3}], "agreement": {"margin": 0.2, "all methods": {"on_each_member's_sign": {"agree": 2, "disagree": 0}, "on_each_pair's_order": {"agree": 1, "disagree": 0}}, "r²SCAN against r²SCAN+rVV10": {"on_each_member's_sign": {"agree": 2, "disagree": 0}, "on_each_pair's_order": {"agree": 1, "disagree": 0}, "mean_difference": 0.15, "mean_absolute_difference_as_percent_of_the_mean_size": 0.8, "mean_absolute_difference_in_changes_between_members_as_percent_of_their_mean_size": 14.3}, "PBEsol against r²SCAN+rVV10": {"on_each_member's_sign": {"agree": 2, "disagree": 0}, "on_each_pair's_order": {"agree": 1, "disagree": 0}, "mean_difference": 1.35, "mean_absolute_difference_as_percent_of_the_mean_size": 7.2, "mean_absolute_difference_in_changes_between_members_as_percent_of_their_mean_size": 14.3}, "LDA against r²SCAN+rVV10": {"on_each_member's_sign": {"agree": 2, "disagree": 0}, "on_each_pair's_order": {"agree": 1, "disagree": 0}, "mean_difference": 1.25, "mean_absolute_difference_as_percent_of_the_mean_size": 6.6, "mean_absolute_difference_in_changes_between_members_as_percent_of_their_mean_size": 42.9}}}, {"quantity": "the monoclinic phase's static permittivity normal to the film, with its long axis (when stress-free) along the film's normal and its twofold axis in the film's plane", "methods_and_checks": ["DFT, for one domain at 0 K, from structures that the learned potential PET-MAD proposed. Each functional has its own relaxations. Against measurements, the static permittivity of stress-free cells in r²SCAN+rVV10 had errors of −31 to +145% (8 values) in HfO2 and its alloys and −11 to +27% (6 values) in ZrO2 and its alloys."], "members": [{"member": "-3%", "r²SCAN+rVV10": 15.1, "r²SCAN": 15.3, "PBEsol": 15.6, "LDA": 14.9}, {"member": "-2%", "r²SCAN+rVV10": 15.1, "r²SCAN": 15.4, "PBEsol": 15.7, "LDA": 14.9}, {"member": "-1%", "r²SCAN+rVV10": 15.3, "r²SCAN": 15.6, "PBEsol": 15.9, "LDA": 15.0}, {"member": "0%", "r²SCAN+rVV10": 15.5, "r²SCAN": 15.9, "PBEsol": 16.2, "LDA": 15.2}, {"member": "1%", "r²SCAN+rVV10": 15.8, "r²SCAN": 16.4, "PBEsol": 16.6, "LDA": 15.5}], "agreement": {"margin": 0.2, "all methods": {"on_each_member's_sign": {"agree": 5, "disagree": 0}, "on_each_pair's_order": {"agree": 6, "disagree": 0, "too_close_to_tell": 4}}, "r²SCAN against r²SCAN+rVV10": {"on_each_member's_sign": {"agree": 5, "disagree": 0}, "on_each_pair's_order": {"agree": 6, "disagree": 0, "too_close_to_tell": 4}, "mean_difference": 0.36, "mean_absolute_difference_as_percent_of_the_mean_size": 2.3, "mean_absolute_difference_in_changes_between_members_as_percent_of_their_mean_size": 50.0}, "PBEsol against r²SCAN+rVV10": {"on_each_member's_sign": {"agree": 5, "disagree": 0}, "on_each_pair's_order": {"agree": 6, "disagree": 0, "too_close_to_tell": 4}, "mean_difference": 0.64, "mean_absolute_difference_as_percent_of_the_mean_size": 4.2, "mean_absolute_difference_in_changes_between_members_as_percent_of_their_mean_size": 38.9}, "LDA against r²SCAN+rVV10": {"on_each_member's_sign": {"agree": 5, "disagree": 0}, "on_each_pair's_order": {"agree": 6, "disagree": 0, "too_close_to_tell": 4}, "mean_difference": -0.26, "mean_absolute_difference_as_percent_of_the_mean_size": 1.7, "mean_absolute_difference_in_changes_between_members_as_percent_of_their_mean_size": 16.7}}}, {"quantity": "the tetragonal phase's static permittivity normal to the film, with its fourfold axis in the film's plane", "methods_and_checks": ["DFT, for one domain at 0 K, from structures that the learned potential PET-MAD proposed. Each functional has its own relaxations. Against measurements, the static permittivity of stress-free cells in r²SCAN+rVV10 had errors of −31 to +145% (8 values) in HfO2 and its alloys and −11 to +27% (6 values) in ZrO2 and its alloys."], "members": [{"member": "-1%", "r²SCAN+rVV10": 65.1, "r²SCAN": 79.5, "PBEsol": 71.1, "LDA": 53.8}, {"member": "0%", "r²SCAN+rVV10": 83.5, "r²SCAN": 121.1, "PBEsol": 93.7, "LDA": 64.7}], "agreement": {"margin": 0.6, "all methods": {"on_each_member's_sign": {"agree": 2, "disagree": 0}, "on_each_pair's_order": {"agree": 1, "disagree": 0}}, "r²SCAN against r²SCAN+rVV10": {"on_each_member's_sign": {"agree": 2, "disagree": 0}, "on_each_pair's_order": {"agree": 1, "disagree": 0}, "mean_difference": 26.0, "mean_absolute_difference_as_percent_of_the_mean_size": 35.0, "mean_absolute_difference_in_changes_between_members_as_percent_of_their_mean_size": 126.1}, "PBEsol against r²SCAN+rVV10": {"on_each_member's_sign": {"agree": 2, "disagree": 0}, "on_each_pair's_order": {"agree": 1, "disagree": 0}, "mean_difference": 8.1, "mean_absolute_difference_as_percent_of_the_mean_size": 10.9, "mean_absolute_difference_in_changes_between_members_as_percent_of_their_mean_size": 22.8}, "LDA against r²SCAN+rVV10": {"on_each_member's_sign": {"agree": 2, "disagree": 0}, "on_each_pair's_order": {"agree": 1, "disagree": 0}, "mean_difference": -15.0, "mean_absolute_difference_as_percent_of_the_mean_size": 20.3, "mean_absolute_difference_in_changes_between_members_as_percent_of_their_mean_size": 40.8}}}, {"quantity": "the monoclinic phase's static permittivity normal to the film, with its long axis (when stress-free) in the film's plane and its twofold axis in the film's plane", "methods_and_checks": ["DFT, for one domain at 0 K, from structures that the learned potential PET-MAD proposed. Each functional has its own relaxations. Against measurements, the static permittivity of stress-free cells in r²SCAN+rVV10 had errors of −31 to +145% (8 values) in HfO2 and its alloys and −11 to +27% (6 values) in ZrO2 and its alloys."], "members": [{"member": "2%", "r²SCAN+rVV10": 20.5, "r²SCAN": 20.9, "PBEsol": 21.6, "LDA": 20.5}, {"member": "3%", "r²SCAN+rVV10": 20.5, "r²SCAN": 20.9, "PBEsol": 21.5, "LDA": 20.4}], "agreement": {"margin": 0.2, "all methods": {"on_each_member's_sign": {"agree": 2, "disagree": 0}, "on_each_pair's_order": {"agree": 0, "disagree": 0, "too_close_to_tell": 1}}, "r²SCAN against r²SCAN+rVV10": {"on_each_member's_sign": {"agree": 2, "disagree": 0}, "on_each_pair's_order": {"agree": 0, "disagree": 0, "too_close_to_tell": 1}, "mean_difference": 0.4, "mean_absolute_difference_as_percent_of_the_mean_size": 2.0, "mean_absolute_difference_in_changes_between_members_as_percent_of_their_mean_size": null}, "PBEsol against r²SCAN+rVV10": {"on_each_member's_sign": {"agree": 2, "disagree": 0}, "on_each_pair's_order": {"agree": 0, "disagree": 0, "too_close_to_tell": 1}, "mean_difference": 1.05, "mean_absolute_difference_as_percent_of_the_mean_size": 5.1, "mean_absolute_difference_in_changes_between_members_as_percent_of_their_mean_size": null}, "LDA against r²SCAN+rVV10": {"on_each_member's_sign": {"agree": 2, "disagree": 0}, "on_each_pair's_order": {"agree": 0, "disagree": 0, "too_close_to_tell": 1}, "mean_difference": -0.05, "mean_absolute_difference_as_percent_of_the_mean_size": 0.2, "mean_absolute_difference_in_changes_between_members_as_percent_of_their_mean_size": null}}}]}